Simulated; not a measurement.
{"formula": "AsS", "space_group": "P2_12_12_1", "property": "Bader charges", "method": {"name": "r²SCAN+rVV10, with Bader's analysis of the density", "program": "our DFT code", "known_error": "In our tests on over 100 crystals, our DFT code's and VASP's mean charges of an element differed by 0.01 e in the median, and by about 0.3 e at most, in perchlorates, where our DFT code's match a calculation with all the electrons."}, "notes": ["Sites are numbered by element in the order of the structure's list, and are given only where an element's atoms differ by 0.05 e or more.", "A Bader charge is not an oxidation state: in a salt it's usually smaller, and in an alloy it also counts how the atoms share the space.", "Our own script averages the atoms' charges, and gives any maximum of the density on a bond between two like atoms of a non-metal or metalloid to those atoms.", "The remaining notes are on the crystal's structure and ground state.", "The gap in r²SCAN+rVV10 is typically 20 to 30% too narrow, by our tests."], "caution": "The crystal's structure or ground state is in some doubt; see the notes after the results.", "structure": {"cell": {"a": 5.505, "b": 8.375, "c": 9.6}, "sites": [["As", "4a", 0.152, 0.1911, 0.2017], ["As", "4a", 0.25, 0.7939, 0.2291], ["S", "4a", 0.2269, 0.0102, 0.3728], ["S", "4a", 0.2045, 0.6028, 0.3892]], "relaxed_in": "r²SCAN+rVV10", "starting_structure": "a calculated one from the Alexandria database"}, "values": {"mean_charges_e": {"As": 0.6, "S": -0.6}, "charges_of_unlike_sites_e": {"S1": -0.63, "S2": -0.57}, "mean_basin_volumes_Å3": {"As": 24.7, "S": 30.1}}, "ground_state": {"method": "r²SCAN+rVV10", "program": "our DFT code", "energy_above_hull_meV_per_atom": 122, "magnetic_order": "none"}, "notes_on_the_results": {"notes": ["The remaining notes are on the crystal's structure and ground state.", "The crystal's relaxation moved far from the starting structure.", "The crystal lies 122 meV per atom above another structure of this formula, a measured one (COD 4102905) in space group P2_1/c, made of separate As₄S₄ molecules."]}, "run_times": {"this_property": ["Our DFT code, r²SCAN+rVV10 single point with Bader charges (16 atoms, 90 k-points): 18 s on 16 vCPUs (AMD EPYC)."]}}